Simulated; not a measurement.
{"formula": "Gd2Zr2O7", "space_group": "P2_1/c", "property": "orbital make-up of the electronic states", "method": {"name": "r²SCAN, with Löwdin's projections of the states", "program": "our DFT code", "known_error": "In our tests on 61 crystals, our DFT code and VASP agreed within 0.05 eV on a centre and 1 point on a share nine times in ten, but another choice of orbitals often changes a share by 10 to 60% of itself, and typically moves a centre by 0.1 eV, or by 0.3 for an early metal's d and 0.7 for a metal's p."}, "notes": ["Our DFT code projects the states on free atoms' orbitals, made orthogonal by Löwdin's method, and our own script averages over energy, so counts and shares are approximate.", "A shell's centre is the mean energy of the middle 80% of its filled states, over all its element's atoms, and its marks are the means around their 10% and 90% points. Its count includes its share of the bonds, so a formally empty shell has one too.", "What a shell has below the lowest energy that is counted, as in the 2s bands of N, O and F, is left out, so its count can be short.", "r²SCAN puts Gd's filled 4f states about 3 eV too high, and its empty ones too low.", "Energies are from the valence-band top, and states are counted down to −12 eV. A shell may have gaps between its marks, so its centre is a mean and needn't be a level. Weight in a distant band can pull a mark far out, and the centre too.", "The shares of the highest filled and the lowest empty state are means over any states that are degenerate with them. Those within 0.3 eV can differ, since a flatter band nearby can outweigh that state.", "The rest of the states lies in shells that aren't named, such as most elements' outer s, or in no orbital, as between the atoms. Most metals' empty p shells aren't projected on, so their neighbours' counts and shares take in part of that weight.", "The d shell of Gd is wide enough to take in part of the neighbours' states, so its weight in the filled states can be too high.", "These states are calculated without spin–orbit coupling, which would split Gd 4f.", "The remaining notes are on the crystal's structure and ground state.", "The gap in r²SCAN is typically 20 to 30% too narrow, by our tests.", "r²SCAN can choose the wrong magnetic order, or give one to a crystal that really has none."], "caution": "The crystal's structure or ground state is in some doubt; see the notes after the results.", "structure": {"cell": {"a": 7.233, "b": 6.779, "c": 12.784, "beta": 105.23}, "sites": [["Gd", "4e", 0.0299, 0.0926, 0.3591], ["Gd", "4e", 0.1796, 0.138, 0.1111], ["Zr", "4e", 0.307, 0.5888, 0.3884], ["Zr", "4e", 0.4414, 0.6084, 0.1066], ["O", "4e", 0.0654, 0.7366, 0.8286], ["O", "4e", 0.0872, 0.0854, 0.9212], ["O", "4e", 0.1812, 0.0518, 0.5425], ["O", "4e", 0.2976, 0.1406, 0.2951], ["O", "4e", 0.3107, 0.5959, 0.232], ["O", "4e", 0.4088, 0.5796, 0.5759], ["O", "4e", 0.453, 0.6592, 0.9394]], "relaxed_in": "r²SCAN", "starting_structure": "a calculated one from the Materials Project"}, "values": {"filled_shells": {"Gd 5d": {"electrons_per_atom": 1.2, "centre_eV": -2.37, "lower_mark_eV": -3.6, "upper_mark_eV": -0.8}, "Gd 4f": {"electrons_per_atom": 7.1, "centre_eV": -2.11, "lower_mark_eV": -2.5, "upper_mark_eV": -1.4}, "Zr 4d": {"electrons_per_atom": 1.8, "centre_eV": -3.01, "lower_mark_eV": -4.0, "upper_mark_eV": -1.3}, "O 2p": {"electrons_per_atom": 4.9, "centre_eV": -1.91, "lower_mark_eV": -3.6, "upper_mark_eV": -0.4}}, "shares_within_0.3_eV_of_the_valence_band_top_percent": {"O 2p": 88, "Gd 4f": 5, "Zr 4d": 2, "Gd 5d": 2, "the rest": 2}, "shares_within_0.3_eV_of_the_conduction_band_bottom_percent": {"Zr 4d": 55, "Gd 4f": 17, "Gd 5d": 13, "O 2p": 9, "the rest": 6}, "shares_of_the_highest_filled_state_percent": {"O 2p": 89, "Gd 4f": 5, "Zr 4d": 2, "Gd 5d": 2, "the rest": 2}, "shares_of_the_lowest_empty_state_percent": {"Zr 4d": 61, "Gd 5d": 13, "Gd 4f": 12, "O 2p": 9, "the rest": 6}}, "ground_state": {"method": "r²SCAN", "program": "our DFT code", "energy_above_hull_meV_per_atom": 98, "magnetic_order": "ferrimagnetic", "kind_of_order_is_decided_in_this_method": false}, "notes_on_the_results": {"notes": ["The remaining notes are on the crystal's structure and ground state.", "The crystal's relaxation moved far from the starting structure.", "Another structure of this formula, one from the Materials Project in space group Fd-3m, lies 79 meV per atom below the crystal.", "The magnetic order is undecided, since the lowest states are too close to rank with confidence. Its opposed Gd moments are equal, as in an antiferromagnet, and it counts as ferrimagnetic only because no symmetry relates their sites."]}, "run_times": {"this_property": ["Our DFT code, r²SCAN single point with density of states (44 atoms, 48 k-points, 320-point k-mesh for the density of states, spin-polarised): 15 min on 16 vCPUs (AMD EPYC)."]}}